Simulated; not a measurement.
{"formula": "La2SiO5", "space_group": "C2/c", "property": "point defect", "of": {"defect": "interstitial La"}, "method": {"name": "r²SCAN supercell at one k-point, searched from several starting structures in PBEsol, corrected for its size, and set against HSE06's band edges", "program": "VASP 6.6.1, with our DFT code for the band edges and the permittivity, and pydefect 0.10.1 for the correction", "known_error": "This sort of defect wasn't checked systematically, but donors' levels deeper than 0.1 eV were 0.4 eV from measured ones on average, and anion vacancies' 0.6 eV; formation energies were 0.5 eV off for Schottky and Frenkel pairs, nearly all in halides, and a like calculation of neutral oxygen vacancies was 0.8 eV off."}, "notes": ["Charges from +3 to −3 were calculated, in a supercell of 96 atoms whose images lie 11.1 Å apart. There, at one mean-value k-point, away from Γ, VASP relaxed 25 defect structures with PBEsol, and then, with r²SCAN, the best at each charge that the defect held. A relaxation stops, often at its first step in the second functional, once it is predicted to gain under 4 meV more in the first or 8 meV in the second, and that gain is counted. One that runs out of steps may have up to 50 meV left. The size correction (after Kumagai and Oba) uses a static permittivity of 13 to 22 by axis.", "Each charge's spin was chosen at a k-point that splits degenerate levels, and in PBEsol unless another came close there, so a higher one may be the true one. Only its likeliest places were calculated, so a lower one may have been missed. Only the nearest neighbours are listed, so longer bonds may be left out.", "The remaining notes are on the crystal's structure and ground state.", "The gap in r²SCAN is typically 20 to 30% too narrow, by our tests."], "caution": "Some of these results are doubtful; see the notes after them.", "structure": {"cell": {"a": 14.846, "b": 7.052, "c": 11.072, "beta": 121.6}, "sites": [["La", "8f", 0.0369, 0.2495, 0.4628], ["La", "8f", 0.1461, 0.1235, 0.8313], ["Si", "8f", 0.1787, 0.4153, 0.3126], ["O", "8f", 0.0167, 0.0891, 0.8947], ["O", "8f", 0.0964, 0.5143, 0.1589], ["O", "8f", 0.118, 0.2203, 0.3124], ["O", "8f", 0.1913, 0.4448, 0.9386], ["O", "8f", 0.2067, 0.13, 0.6649]], "relaxed_in": "r²SCAN", "starting_structure": "a calculated one from the Alexandria database"}, "values": {"stable_charges": null, "transition_levels": null, "formation_energy_with_fermi_level_at_valence_band_top_eV": null, "formation_energy_with_fermi_level_in_mid_gap_eV": null}, "ground_state": {"method": "r²SCAN", "program": "our DFT code", "energy_above_hull_meV_per_atom": 23, "magnetic_order": "none"}, "notes_on_the_results": {"notes": ["The band edges are HSE06's, by our DFT code, 6.3 eV apart. Aligned by the mean electrostatic potential, HSE06's valence-band top lies 0.73 eV below r²SCAN's, and its conduction-band bottom 0.41 eV above r²SCAN's, whose gap is 5.15 eV with the supercell's settings. Unless it is said below, a deep level stays put while those edges move, so its depth changes by that edge's shift.", "The defect's levels aren't settled, since at a charge of −1, −2 and −3 a run didn't finish or didn't settle.", "The study goes on without counting those runs of the defect, so none of the numbers below is settled. As the Fermi level rises through the gap, the defect's charge goes from +3 to +2, then +1, then 0, then −2, then −3. (+3/+2) lies 4.39 eV above the valence-band top and 1.90 eV below the conduction-band bottom. (+2/+1) lies 5.00 eV above the valence-band top and 1.28 eV below the conduction-band bottom. (+1/0) lies 5.15 eV above the valence-band top and 1.13 eV below the conduction-band bottom. (0/−2) lies 5.88 eV above the valence-band top and 0.40 eV below the conduction-band bottom. It takes more than one electron at once (negative U), and there the charge −1 lies 0.26 eV higher. (−2/−3) lies 6.14 eV above the valence-band top and 0.14 eV below the conduction-band bottom.", "At a charge of +3, it has 5 O at 2.14 to 2.54 Å, and one La atom has moved 1.1 Å away from it. At a charge of +2, with one unpaired electron and 75% of the atoms' spin on two La, it has 5 O at 2.22 to 2.58 Å, and one La atom has moved 0.9 Å away from it. At a charge of +1, it has 6 O at 2.23 to 2.66 Å, and one La atom has moved 1.1 Å away from it. At a charge of 0, with one unpaired electron and 70% of the atoms' spin on two La, it has 6 O at 2.31 to 2.65 Å, and one Si atom has moved 1.0 Å away from it. At a charge of −2, with one unpaired electron and 69% of the atoms' spin on two La, it has 6 O at 2.43 to 2.79 Å and 1 Si at 2.82 Å, and one O atom has moved 1.0 Å away from it.", "Formation energy, not settled: 0.64 eV with the Fermi level in mid-gap (−8.78 eV at the valence-band top and 4.81 eV at the conduction-band bottom), under the conditions of growth that favour the defect most, with a chemical potential, counted from the element at 0 K, of −1.87 eV for La, in equilibrium with solid La₄SiO₈ (structure by analogy) and solid LaSi₂ from the Materials Project. Under the conditions that favour it least, it costs 5.93 eV more. Where the energy is below zero, the defect would form until it had moved the Fermi level.", "At a charge of +2 the defect can capture a hole from the valence-band top, which frees 4.39 eV. Its luminescence isn't settled, since its levels aren't, so these numbers are only for information. The atoms then move, by 6.1 amu^½ Å in mass-weighted distance, and give 0.97 eV to phonons, so the emission peaks at 3.42 eV. Of that relaxation, 0.34 eV is the correction for the cell's size, mostly for the ions' polarisation beyond it. The motion and its forces are only those within the cell. By the forces that set off that motion, the phonons' mean energy is 52 meV, and so the Huang–Rhys factor is 19. That makes the band 0.53 eV wide at half its height in the cold, and 0.60 eV at 300 K. The two states' parabolas cross 3.0 eV up, which is the classical barrier to capture without light. Any error in HSE06's gap passes into these energies.", "At a charge of 0, −1, −2 and −3 at least one starting structure didn't settle, or rearranged the whole cell, and is left out. Where La has a partly filled d or f shell, its levels are less sure, since r²SCAN misplaces such a shell. Much of the conduction-band bottom lies on La, whose 4f levels r²SCAN misplaces, so the defect's levels are less sure than usual. That near the conduction-band bottom, and at so high a charge, (−2/−3) may not lie in the gap at all, given the error of the correction for the cell's size.", "The remaining notes are on the crystal's structure and ground state.", "The crystal lies 23 meV per atom above another structure of this formula, one from the Materials Project in space group P2_1/c."]}, "run_times": {"this_property": ["Our DFT code, r²SCAN single point (32 atoms, 24 k-points): 18 s on 4 vCPUs (AMD EPYC).", "Our DFT code, HSE06 single point with band energies (32 atoms, 12 k-points, bands at 1 k-point): 3.1 min on 16 vCPUs (AMD EPYC).", "Our DFT code, r²SCAN single point with band energies (32 atoms, 45 k-points, bands at 4 k-points): 12 s on 16 vCPUs (AMD EPYC).", "Our DFT code, r²SCAN DFPT Γ-point phonons, permittivity and Born charges with their ground state (32 atoms, 24 k-points, further k-points of its own for the field's response): 1.7 min on 16 vCPUs (AMD EPYC).", "pydefect, finite-size charge corrections, 27 runs: 2 to 3 s each on 4 vCPUs, summing to 64 s.", "Its runs, timed or not, include those on the perfect crystal, and any on an element, but not those behind its hull of competing phases."]}}